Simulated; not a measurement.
{"step": "Rh(acac)(CO)2* → Rh(CH3C(O)CHC(CH2)O)(CO)2* + H*", "covered_by": "acac*, 3 in the cell, or 1.7 a nm²", "abbreviations": {"acac": "acetylacetonate, C5H7O2"}, "face": "Rh(211)", "about": "Part of a network of reactions for the thermal atomic layer deposition of Rh on itself. The slab was cut from the crystal at rev-vdW-DF2's lattice (a = 3.811 Å), and is 8.4 Å thick, with its lowest 50% of atoms held. It has (111) terraces three atoms wide, between (100) steps. In rev-vdW-DF2's tests of this slab with Cl, CO and an adatom, a finer k-mesh than the energies' moved an energy of adsorption by up to 0.02 eV (1.3%), a wider cell (where the site was the same) by 0.006 eV (0.4%), and more held layers by 0.03 eV (1.7%), where the percentages are of those energies' mean size. The clean slab has no moment in rev-vdW-DF2, but r²SCAN+rVV10 has a magnetic state that is 2 meV an atom lower, which isn't used.", "method": "Plane-wave PAW DFT in our DFT code. rev-vdW-DF2 made the structures and vibrations, from starts that learned potentials proposed, and r²SCAN+rVV10, optB88-vdW and RPBE are single points on those structures. optB88-vdW is close kin to rev-vdW-DF2, so their agreement shows little. RPBE has no dispersion, so it binds large fragments too weakly, to the slab and to each other. A star marks what is adsorbed. Energies are electronic, with no zero-point energy unless they say so. PET-MAD ran with D3 dispersion. The slab is Rh120, with its lowest 60 atoms held, in a cell of 1.78 nm² by 27.5 Å, with a dipole correction. Its k-mesh is 2×2 shifted for structures and 2×2 shifted for energies, which are extrapolated from a Gaussian smearing of 0.2 eV. Each energy had a search for lower electronic states. rev-vdW-DF2's also tested for a magnet, and the other methods have spin only where it found one. In a bond or a structure the slab's atoms are marked (s) and the layer's (l), and z is from the slab's highest atom under the layer alone. Atoms count as bonded within 1.22 times the sum of their covalent radii plus 0.1 Å, and hollows of different stacking aren't told apart. Wavenumbers are with the slab held still, so by the reduced mass the stretch of a bond to one of its atoms is too low, by up to about half where that atom is much the lighter. The layer is held still too, so the stretch of a heavy atom's bond to one of its light atoms can be several times too low. The layer's copies are spectators, and whatever the equation names is added to them. Every structure has that same count, which stay whole on the slab but are arranged anew, and its energy is taken against the layer alone, as its own search arranged it, which needn't be the lowest way. What is added can squeeze the spectators into the rest of a small cell, which can cost more than on a wide face at this coverage. Only a metal atom that is added, bare or in a complex, may bond to spectators, and not if one of its ligands is their like. Any other bond to one counts as another species, and so as another step. Whether such a layer would form, or last at a process's temperature, isn't tested here. Each reactant and product is at its lowest found, in a cell of its own with the whole layer. But Rh(acac)(CO)2* was sought by landing the free molecule, so a lower form may lie behind a barrier. A path may pass through such a form, and the values still count from the given one.", "the_layer_alone_in_rev-vdW-DF2": {"copies_by_their_bonds": {"C to 1 Rh (×2); O to 1 Rh (×2)": 2, "C to 1 Rh (×3); O to 1 Rh (×2)": 1}}, "search": "The learned potential PET-MAD began 18 scans and 40 guesses with the bonds half made, tried tops in 112 further arrangements of the spectators, and refined the lowest. DFT tried 1 of its lowest paths, and a lower one may exist. Moves between sites, of the spectators too, are taken to be faster than the step.", "known_errors": ["Against 15 barriers of small molecules on Ru, Rh, Ir and NiAl, derived from measurements (three are those of functionals that match molecular beams, one of them RPBE), the mean absolute error was 0.41 eV (46% of the mean size) in rev-vdW-DF2, 0.50 (55%) in r²SCAN+rVV10, 0.35 (39%) in optB88-vdW and 0.16 (18%) in RPBE. On average rev-vdW-DF2 put the 7 from the gas 0.56 eV (77%) too low, the 5 splittings on the surface 0.29 eV (31%) too low and the 3 recombinations 0.28 eV (22%) too high. In rev-vdW-DF2, 29 differences between them of over 0.2 eV (0.87 on average) were 58% off, and 86% had the right sign. So rev-vdW-DF2 missed our pass mark (0.2 eV and 25%, with differences under 50% off and 85% right in sign). RPBE met it. Trends between faces are barely tested. No measured case had a halogen, a precursor or a large ligand, or was on Mo or a silicide.", "In all 26 whole reactions that were checked against tabulated enthalpies (of metal halides, carbonyls and RuO₄), all four methods put the way from the gaseous precursor to the film too far uphill, by a mean 1.6 to 1.9 eV a molecule (47% to 57% of the mean size). Their spread doesn't show this error, and how it's shared among the steps is unknown.", "That check is of clean faces. Among spectators only two values were checked, water's binding among O on Ru and CO's barrier to burning among O on Rh (with 0.44 of a layer, against the measured 0.5), and the mean absolute error was 0.18 eV (20% of the mean size) in rev-vdW-DF2, 0.33 (37%) in r²SCAN+rVV10, 0.18 (21%) in optB88-vdW and 0.27 (30%) in RPBE. These are too few for a pass.", "A lower arrangement may exist. A fragment that is no step's reactant has seldom had such a start.", "Of 161 random states and tops on covered faces, a search twice as long from another seed found one lower by over 0.1 eV for 29 (18%), by 1.12 eV at most, and only a higher one for 25. It found one for 1 of the 2 that had none.", "In 14 random cases with no spin in the narrower cells, VASP's r²SCAN+rVV10 gave the saddles' heights over their two ends within 0.008 eV of this program's on average (1.0% of their mean size), and 0.04 eV at worst."], "outcome": "The top is a saddle that was converged on DFT's forces, with a negative curvature along its mode. DFT relaxations from its two sides gave the structures before and after it. Those could stop at 0.05 eV/Å, so either may be a shelf and no true minimum.", "top_above_the_reactants_eV": {"covered": {"rev-vdW-DF2": 1.08, "r²SCAN+rVV10": 0.9, "optB88-vdW": 1.23, "RPBE": 2.31, "range": "1.41 eV, 102% of their mean size (0.33 eV without RPBE)"}, "clean": {"rev-vdW-DF2": 0.53, "r²SCAN+rVV10": 0.47, "optB88-vdW": 0.67, "RPBE": 0.84}}, "top_above_the_free_molecule_eV": {"covered": {"rev-vdW-DF2": -2.07, "r²SCAN+rVV10": -2.71, "optB88-vdW": -2.08, "RPBE": 1.32, "range": "4.03 eV, 197% of their mean size (0.64 eV without RPBE)", "signs": "differ, but only by RPBE's"}, "clean": {"rev-vdW-DF2": -3.59, "r²SCAN+rVV10": -4.3, "optB88-vdW": -3.4, "RPBE": -0.84}}, "rise_of_the_top_from_the_clean_face_eV": {"rev-vdW-DF2": 1.52, "r²SCAN+rVV10": 1.59, "optB88-vdW": 1.32, "RPBE": 2.16, "range": "0.84 eV, 51% of their mean size (0.27 eV without RPBE)", "signs": "agree"}, "rates": {"about": "By transition-state theory, at kT/h over the highest in free energy of the top and the two sides, with no tunnelling, diffusion or count of equivalent paths. Where two fragments meet, a constant is per site, and is to be multiplied by both coverages. The adsorbate's atoms vibrate harmonically on a rigid slab, with imaginary modes and those under 50 cm⁻¹ raised to that, which understates the entropy of what is loosely bound. They leave out the layer's own vibrations and the entropy of its arrangements. The products apart have no energy here, so no rise to them is counted.", "°C": [200, 300, 400], "forward": {"rev-vdW-DF2_zero_point_change_to_the_top_eV": -0.25, "rev-vdW-DF2_prefactor_over_the_top_at_300_°C_per_s": "2.5e+11", "log10_rate_constant_per_s": {"rev-vdW-DF2": [2.6, 4.1, 5.3], "r²SCAN+rVV10": [4.4, 5.7, 6.6], "optB88-vdW": [0.9, 2.8, 4.2], "RPBE": [-10.6, -6.7, -3.9], "range": [15.0, 12.4, 10.5], "range_without_RPBE": [3.5, 2.9, 2.4]}}, "from_the_gas": {"about": "Of an ideal gas that is trapped at every collision, and then either leaves or takes this step, on 15 sites a nm². It assumes a free way to where the path begins, which may be a ready hole in the layer, so the real chance may be orders of magnitude lower.", "collisions_per_site_and_s_at_10_Pa": [5000.0, 4600.0, 4200.0], "log10_chance_per_collision_if_the_way_in_is_free": {"rev-vdW-DF2": [0.0, 0.0, 0.0], "r²SCAN+rVV10": [0.0, 0.0, 0.0], "optB88-vdW": [0.0, 0.0, 0.0], "RPBE": [-19.3, -17.1, -15.6], "range": [19.3, 17.1, 15.6], "range_without_RPBE": [0.0, 0.0, 0.0]}}}, "in_rev-vdW-DF2": {"apart": {"Rh(acac)(CO)2*": "Rh to 3 Rh; C to 1 Rh (×2)", "H*": "H to 2 Rh"}, "along_the_path": {"before": {"eV_against_the_top_on_the_structures_mesh": -0.84, "parting_C2–H4_Å": 1.1, "bonded": "Rh to 5 Rh; C to 1 Rh (×4); O to 1 Rh"}, "top": {"eV_against_the_top_on_the_structures_mesh": 0.0, "parting_C2–H4_Å": 1.64, "bonded": "Rh to 5 Rh; C to 1 Rh (×5); H to 2 Rh; O to 1 Rh"}, "after": {"eV_against_the_top_on_the_structures_mesh": -0.51, "parting_C2–H4_Å": 2.96, "bonded": "Rh to 5 Rh; C to 1 Rh (×5); H to 3 Rh; O to 1 Rh"}}, "at_the_top": {"bonds_to_the_slab_Å": {"Rh1–Rh(s)": [2.64, 2.69, 2.7, 2.72, 2.74], "C2–Rh(s)": [2.44], "H4–Rh(s)": [1.74, 1.8], "C8–Rh(s)": [2.16], "C10–Rh(s)": [2.31], "O15–Rh(s)": [2.07], "C16–Rh(s)": [1.95], "C18–Rh(s)": [1.95]}, "own_bonds_Å": {"C2–C6": 1.46, "Rh1–O7": 2.12, "C6–O7": 1.27, "C6–C8": 1.47, "C8–C10": 1.45, "C10–C11": 1.51, "C10–O15": 1.31, "Rh1–C16": 2.03, "C16–O17": 1.18, "Rh1–C18": 2.02, "C18–O19": 1.19}, "bader_charge_e": -0.88, "bader_charges_e": {"Rh1": 0.37, "C2": -0.14, "C6": 0.81, "O7": -1.07, "C8": -0.13, "C10": 0.66, "C11": 0.01, "O15": -1.0, "C16": 0.8, "O17": -1.09, "C18": 0.79, "O19": -1.11}, "work_function_eV": {"the_layer_alone": 4.52, "with_it": 4.21}, "wavenumbers_cm-1": "560i 59 88 96 108 111 123 133 139 150 198 204 219 228 247 259 282 304 337 348 371 382 393 402 410 418 443 488 539 626 669 757 789 870 912 948 987 993 1017 1128 1194 1278 1295 1343 1372 1392 1418 1426 1438 1766 1778 2921 2983 2997 3033 3047 3106", "to_the_nearest_spectators_Å": ["H9–O(l) 2.42", "H5–C(l) 2.56", "O19–C(l) 2.95"], "structure_Å": "Rh1 0.00 0.00 0.78; C2 0.54 3.49 1.53; H3 0.49 4.57 1.75; H4 0.20 3.91 -0.01; H5 1.45 3.01 1.90; C6 -0.67 2.75 1.86; O7 -0.60 1.51 2.15; C8 -1.97 3.43 1.91; H9 -1.97 4.47 2.25; C10 -3.20 2.67 2.08; C11 -4.38 3.26 2.81; H12 -4.35 2.90 3.85; H13 -5.31 2.90 2.36; H14 -4.36 4.36 2.81; O15 -3.27 1.40 1.81; C16 -1.25 -1.27 1.75; O17 -1.38 -1.48 2.91; C18 1.91 0.41 1.30; O19 2.36 0.60 2.38; Rh(s) -0.23 1.34 -1.53; Rh(s) 0.35 -1.31 -1.48; Rh(s) 2.27 0.46 -0.61; Rh(s) -1.88 -1.79 -0.01; Rh(s) -2.45 0.92 -0.03; Rh(s) 1.62 3.11 -0.63; Rh(s) -0.76 4.01 -1.53; Rh(s) -2.89 3.55 -0.04; O(l) -1.76 6.68 1.30; C(l) 3.84 3.52 2.66; C(l) 4.18 -1.32 3.70"}}, "notes": ["Rh(acac)(CO)2* is bound differently on the clean face (Rh to 5 Rh; C to 1 Rh (×4); O to 1 Rh), so the two faces' values are of unlike states."], "doubts": ["The barrier to getting through the layer from the gas has no estimate here, and may be what limits this step.", "Some of these results are doubtful; see the notes after them."], "notes_on_the_results": {"doubts": ["In rev-vdW-DF2 1 of 4 starts of Rh(acac)(CO)2* on the clean face didn't stay as they were. The lowest of those became Rh(CO)2* + acac*, 0.12 eV above the given state, which may be short-lived."]}, "run_times": ["a search for a fragment's layers with the learned potential PET-MAD (260 atoms): 11,988 s on 16 vCPUs (AMD EPYC).", "anneals by molecular dynamics, and relaxations with a learned potential, and not DFT (162 atoms): 139 s on one shared H100.", "relaxations with a learned potential, and not DFT (162 atoms): 3 s on one shared H100.", "rev-vdW-DF2 relaxation of a slab in our DFT code, 4 runs (162 atoms): 449 to 1,946 s each on 16 vCPUs (AMD EPYC).", "rev-vdW-DF2 single point on a slab in our DFT code, with a search for lower electronic states, 3 runs (162 to 181 atoms): 105 to 639 s each on 16 vCPUs (AMD EPYC).", "a search for a fragment's poses with the learned potential PET-MAD (139 atoms): 3,002 s on 16 vCPUs (Intel Xeon).", "a search for a step's saddles with the learned potential PET-MAD, 2 runs (139 to 181 atoms): 1,036 to 2,972 s each on 16 vCPUs (AMD EPYC).", "a search for a fragment's poses among spectators with the learned potential PET-MAD (181 atoms): 2,639 s on 16 vCPUs (AMD EPYC).", "rev-vdW-DF2 search for a saddle and its ends in our DFT code, with the learned potential PET-MAD choosing the steps (181 atoms): 2,642 s on 16 vCPUs (AMD EPYC).", "r²SCAN+rVV10 single point on a slab in our DFT code, with a search for lower electronic states, 2 runs (162 to 181 atoms): 385 to 526 s each on 16 vCPUs (AMD EPYC, Intel Xeon).", "optB88-vdW single point on a slab in our DFT code, with a search for lower electronic states, 2 runs (162 to 181 atoms): 209 to 247 s each on 16 vCPUs (Intel Xeon).", "RPBE single point on a slab in our DFT code, with a search for lower electronic states, 2 runs (162 to 181 atoms): 85 to 108 s each on 16 vCPUs (AMD EPYC).", "rev-vdW-DF2 force constants of an adsorbate by finite differences in our DFT code, 4 runs (181 atoms): 2,105 to 2,365 s each on 16 vCPUs (AMD EPYC, Intel Xeon)."]}